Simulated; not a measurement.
{"formula": "C18H32N4O4", "space_group": "P-1", "property": "Bader charges", "method": {"name": "r²SCAN+rVV10, with Bader's analysis of the density", "program": "our DFT code", "known_error": "In our tests on over 100 crystals, our DFT code's and VASP's mean charges of an element differed by 0.01 e in the median, and by about 0.3 e at most, in perchlorates, where our DFT code's match a calculation with all the electrons."}, "notes": ["Sites are numbered by element in the order of the structure's list, and are given only where an element's atoms differ by 0.05 e or more.", "A Bader charge is not an oxidation state: in a salt it's usually smaller, and in an alloy it also counts how the atoms share the space.", "Our own script averages the atoms' charges, and gives any maximum of the density on a bond between two like atoms of a non-metal or metalloid to those atoms.", "The remaining notes are on the crystal's structure and ground state.", "In a crystal of molecules, the gap in r²SCAN+rVV10 was typically 35 to 45% narrower than by G₀W₀ in our tests."], "structure": {"cell": {"a": 5.858, "b": 7.195, "c": 12.085, "alpha": 72.76, "beta": 87.37, "gamma": 87.02}, "sites": [["C", "2i", -0.0096, 0.3439, 0.3256], ["C", "2i", 0.02, 0.7877, 0.0249], ["C", "2i", 0.1569, 0.9205, 0.9249], ["C", "2i", 0.2052, 0.1084, 0.9515], ["C", "2i", 0.2377, 0.301, 0.3643], ["C", "2i", 0.2606, 0.3278, 0.4837], ["C", "2i", 0.3434, 0.2448, 0.8553], ["C", "2i", 0.3164, 0.0938, 0.3667], ["C", "2i", 0.4269, 0.4606, 0.1736], ["H", "2i", 0.0252, 0.6683, 0.7615], ["H", "2i", 0.0142, 0.3467, -0.0054], ["H", "2i", 0.0599, 0.9554, 0.8455], ["H", "2i", 0.0677, 0.5097, 0.6737], ["H", "2i", 0.1221, 0.7604, 0.6156], ["H", "2i", 0.1185, 0.7478, 0.1041], ["H", "2i", 0.1507, 0.2298, 0.5479], ["H", "2i", 0.2117, 0.4771, 0.4825], ["H", "2i", 0.2164, 0.99, 0.4334], ["H", "2i", 0.3039, 0.0745, 0.0307], ["H", "2i", 0.3166, 0.8467, 0.9079], ["H", "2i", 0.2943, 0.0679, 0.2837], ["H", "2i", 0.4049, 0.3865, 0.9749], ["H", "2i", 0.436, 0.2956, 0.5127], ["H", "2i", 0.4592, 0.5475, 0.3138], ["H", "2i", 0.5033, 0.9335, 0.6124], ["O", "2i", 0.3698, 0.2284, 0.7573], ["O", "2i", 0.3467, 0.3546, 0.122], ["N", "2i", 0.3882, 0.4442, 0.2857], ["N", "2i", 0.4324, 0.3911, 0.8892]], "relaxed_in": "r²SCAN+rVV10", "starting_structure": "a measured one from the Crystallography Open Database"}, "values": {"mean_charges_e": {"C": 0.43, "H": 0.08, "O": -1.25, "N": -1.32}, "charges_of_unlike_sites_e": {"C1": -0.03, "C2": 0.02, "C3": 0.02, "C4": 0.02, "C5": 0.41, "C6": -0.02, "C7": 1.48, "C8": -0.02, "C9": 1.99, "H1": 0.03, "H2": 0.03, "H3": 0.01, "H4": 0.02, "H5": 0.0, "H6": 0.0, "H7": 0.03, "H8": 0.0, "H9": -0.01, "H10": 0.03, "H11": 0.03, "H12": 0.05, "H13": 0.52, "H14": 0.02, "H15": 0.49, "H16": 0.02}, "mean_basin_volumes_Å3": {"C": 7.5, "H": 6.5, "O": 17.4, "N": 13.4}}, "ground_state": {"method": "r²SCAN+rVV10", "program": "our DFT code", "energy_above_hull_meV_per_atom": 81, "magnetic_order": "none"}, "notes_on_the_results": {"notes": ["The basins leave out 4% of the cell, where the density is under 0.001 electrons per bohr³.", "The remaining notes are on the crystal's structure and ground state.", "Its volume ends 9% smaller than in the measured structure from which it began. The calculation leaves out thermal and zero-point expansion."]}, "run_times": {"this_property": ["Our DFT code, r²SCAN+rVV10 single point with Bader charges (58 atoms, 96 k-points): 36 s on 16 vCPUs (AMD EPYC)."]}}